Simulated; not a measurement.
{"formula": "InGa9Sn2", "space_group": "P4/mmm", "property": "optical response and colour of a metal", "method": {"name": "r²SCAN", "program": "dft", "known_error": "In our tests on 21 metals, its reflectance near 633 nm missed the measured one by 4 percentage points in the median, but by 19 to 28 in copper, TiN and AuAl₂, and in an earlier test by 38 in VN."}, "notes": ["The spectrum is that of independent particles, without local fields or spin–orbit coupling. The free electrons' damping isn't calculated, but taken as 0.1 eV. The transitions between bands are smeared by 0.1 eV, and their lifetimes, which would smooth peaks and dips, are left out.", "A reflectance is a flat surface's at normal incidence, and the colour is that of its mirror reflection in daylight. They and ε are means over polarisations. The film is free-standing and has that mean ε, and the sunlight is AM1.5G. The sphere is far smaller than the wavelength, and a value for a range is a mean over photon energy.", "The lowest plasmon is taken as the first energy at which ε₁ rises through zero with an ε₂ under 2, or under 5 if that zero is sharp. The strongest peak of energy loss can lie far higher. Over 8 eV ε₁ often grazes zero, so the plasmon can be many eV wide, and another zero could have counted. Its energy hasn't been tested against measurement.", "The remaining notes are on the crystal's structure and ground state.", "r²SCAN puts grey tin, the reference for Sn, about 0.1 eV per atom too far below white tin, the metal (against the real difference in Mehl et al., arXiv:2010.07168). So a metal's formation energy can be about 0.1 eV too high for each Sn atom, as our fit to measured intermetallics also finds, with a wide scatter. That changes its energy above the hull only where elemental Sn is a competing phase."], "caution": "The crystal's structure or ground state is in some doubt; see the notes after the results.", "structure": {"cell": {"a": 3.954, "c": 15.77}, "sites": [["In", "1a", 0, 0, 0], ["Ga", "1c", 0.5, 0.5, 0], ["Ga", "2e", 0, 0.5, 0.5], ["Ga", "2h", 0.5, 0.5, 0.2849], ["Ga", "4i", 0, 0.5, 0.155], ["Sn", "2g", 0, 0, 0.3541]], "relaxed_in": "r²SCAN", "starting_structure": "a calculated one from the Alexandria database"}, "values": {"unscreened_plasma_energy_of_free_electrons_eV": 8.65, "least_unscreened_plasma_energy_over_polarisations_eV": 6.41, "polarisation_of_plasmon_and_onset": "across c", "lowest_plasmon_eV": 13.36, "interband_onset_eV": null, "reflectance_percent": {"450 nm": 88, "550 nm": 90, "633 nm": 90, "650 nm": 90}, "permittivity_at_633_nm": {"ε1": -50, "ε2": 22}, "interband_ε2": {"0.5 eV": 208, "0.75 eV": 144, "1 eV": 90, "1.25 eV": 60, "1.5 eV": 45, "2 eV": 20, "3 eV": 7.3, "5 eV": 1.6}, "plasmonic_quality_−ε1/ε2_at_633_nm": 2.3, "colour_CIELAB": {"L*": 96, "a*": 0, "b*": 1, "C*": 1}, "sunlight_absorbed_by_an_opaque_piece_percent": 11, "daylight_through_a_10_nm_film_percent": 10, "width_of_hyperbolic_range_eV": 0.0, "absorption_of_a_small_sphere_in_water_um2_per_um3": {"400 to 700 nm": 3.4, "700 to 1350 nm": 0.88}, "mean_interband_ε2_from_800_to_2500_nm": 101}, "ground_state": {"method": "r²SCAN", "program": "dft", "energy_above_hull_meV_per_atom": 158, "magnetic_order": "none"}, "notes_on_the_results": {"notes": ["The free electrons' plasma energy is 8.65 eV (9.6 across c and 6.4 along c). The plasmon is given for light polarised across c, where the crystal conducts best. With the transitions between bands, the lowest plasmon lies at 13.36 eV, where that polarisation's ε₁ rises through zero and ε₂, with the free electrons' part, is 0.11.", "For light polarised across c, the ε₂ of the transitions between bands is already over 1 at 0.3 eV, the lowest energy that is looked at, so no onset is given. A clear window, in which it stays under 1 just above the plasmon, is looked for only where the plasmon lies under 5 eV.", "The absorption of a small sphere of it in water has no strong, clear peak between 0.5 and 5 eV, but rises to 43 μm² per μm³ by 5 eV. The sphere's plasmon needs ε₁ near −3.5 and a small ε₂.", "The remaining notes are on the crystal's structure and ground state.", "The crystal's relaxation moved far from the starting structure."]}, "run_times": {"this_property": ["r²SCAN single point with independent-particle optics (12 atoms, 256 k-points, 128-point k-mesh for the optics, 155 bands, k·p interpolation between the k-points): 1.9 min on 4 vCPUs (Intel Xeon)."]}}